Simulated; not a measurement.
{"formula": "SrMg5Pd2", "space_group": "Immm", "property": "Bader charges", "method": {"name": "r²SCAN, with Bader's analysis of the density", "program": "our DFT code", "known_error": "In our tests on over 100 crystals, our DFT code's and VASP's mean charges of an element differed by 0.01 e in the median, and by about 0.3 e at most, in perchlorates, where our DFT code's match a calculation with all the electrons."}, "notes": ["A Bader charge is not an oxidation state: in a salt it's usually smaller, and in an alloy it also counts how the atoms share the space.", "Our own script averages the atoms' charges, and gives any maximum of the density on a bond between two like atoms of a non-metal or metalloid to those atoms.", "Electrons between the atoms, as in an electride, count as an atom's unless the density has a maximum there."], "structure": {"cell": {"a": 4.338, "b": 8.17, "c": 10.343}, "sites": [["Sr", "2a", 0, 0, 0], ["Mg", "2d", 0.5, 0, 0.5], ["Mg", "8l", 0, 0.1841, 0.3348], ["Pd", "4j", 0.5, 0, 0.2485]], "relaxed_in": "r²SCAN", "starting_structure": "a calculated one from the Alexandria database"}, "values": {"mean_charges_e": {"Sr": 1.36, "Mg": 1.16, "Pd": -3.57}, "mean_basin_volumes_Å3": {"Sr": 22.0, "Mg": 11.7, "Pd": 51.4}}, "ground_state": {"method": "r²SCAN", "program": "our DFT code", "energy_above_hull_meV_per_atom": 12, "magnetic_order": "none"}, "run_times": {"this_property": ["Our DFT code, r²SCAN single point with Bader charges (8 atoms, 540 k-points): 21 s on 4 vCPUs (AMD EPYC)."]}}